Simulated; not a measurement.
{"formula": "Bi2Sb2Po3Se3", "space_group": "R3m", "property": "Bader charges", "method": {"name": "r²SCAN+rVV10, with Bader's analysis of the density", "program": "our DFT code", "known_error": "In our tests on over 100 crystals, our DFT code's and VASP's mean charges of an element differed by 0.01 e in the median, and by about 0.3 e at most, in perchlorates, where our DFT code's match a calculation with all the electrons."}, "notes": ["Sites are numbered by element in the order of the structure's list, and are given only where an element's atoms differ by 0.05 e or more.", "A Bader charge is not an oxidation state: in a salt it's usually smaller, and in an alloy it also counts how the atoms share the space.", "Our own script averages the atoms' charges, and gives any maximum of the density on a bond between two like atoms of a non-metal or metalloid to those atoms.", "The values leave out spin–orbit coupling.", "The remaining notes are on the crystal's structure and ground state.", "Nearly all the compounds of Po from which the hull is built are copies of like elements' compounds, so a missing competing phase is likelier than usual.", "Without spin–orbit coupling, the gap in r²SCAN+rVV10 of a compound of Pb, Bi or Po can be far wider than the real one, as it is in PbTe and Bi₂Te₃.", "With spin–orbit coupling a gap in r²SCAN+rVV10 is usually too narrow, so it needn't be nearer the real one than the gap without."], "structure": {"cell": {"a": 4.27, "c": 60.259}, "sites": [["Bi", "3a", 0, 0, 0], ["Bi", "3a", 0, 0, 0.4948], ["Sb", "3a", 0, 0, 0.1015], ["Sb", "3a", 0, 0, 0.6065], ["Po", "3a", 0, 0, 0.1931], ["Po", "3a", 0, 0, 0.4052], ["Po", "3a", 0, 0, 0.9099], ["Se", "3a", 0, 0, 0.3031], ["Se", "3a", 0, 0, 0.6918], ["Se", "3a", 0, 0, 0.7983]], "relaxed_in": "r²SCAN+rVV10", "starting_structure": "a guess, made by putting other elements into another crystal's structure, with its cell estimated from like compounds, by learned potentials and a fit to DFT's volumes"}, "values": {"mean_charges_e": {"Bi": 0.93, "Sb": 0.57, "Po": -0.22, "Se": -0.78}, "charges_of_unlike_sites_e": {"Bi1": 1.1, "Bi2": 0.77, "Po1": -0.37, "Po2": -0.13, "Po3": -0.17, "Se1": -0.81, "Se2": -0.73, "Se3": -0.79}, "mean_basin_volumes_Å3": {"Bi": 25.7, "Sb": 26.3, "Po": 40.2, "Se": 30.9}}, "ground_state": {"method": "r²SCAN+rVV10", "program": "our DFT code", "energy_above_hull_meV_per_atom": 1, "magnetic_order": "none"}, "notes_on_the_results": {"notes": ["The remaining notes are on the crystal's structure and ground state.", "Spin–orbit coupling takes the ground state's density of states at the Fermi level from 0.00 to 0.05 per eV per atom."]}, "run_times": {"this_property": ["Our DFT code, r²SCAN+rVV10 single point with Bader charges (10 atoms, 169 k-points): 82 s on 4 vCPUs (Intel Xeon)."]}}